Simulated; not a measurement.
{"formula": "RbZn(SO4)Cl", "space_group": "P2_1/c", "property": "relaxed structure and formation energy", "method": {"name": "r²SCAN", "program": "dft", "known_error": "On oxides and halides in our tests, it missed measured formation enthalpies by 0.07 eV per atom and volumes by 1% on average. Its competing phases and elements may have used any of our builds. Put on one zero, their energies agreed within 0.13 meV per atom in nine of ten, but about one magnetic run in fifty ended in another state."}, "notes": ["A learned potential took the relaxation's first steps, and DFT finished it. No distortion of lower symmetry was looked for, except any that an order of spins or orbitals brings, so the crystal may be unstable against one.", "The hull is built from a list of measured and predicted phases of these elements, in the same method. Most of those were relaxed by a learned potential and then loosely by DFT, which in a few left the potential's cell as it was.", "A label such as O1 counts that element's sites, in the structure's order.", "Our list of phases has no other structure of this formula, so none was compared.", "The gap in r²SCAN is typically 20 to 30% too narrow, by our tests."], "values": {"formation_energy_eV_per_atom": -1.783, "energy_above_hull_meV_per_atom": 0, "cohesive_energy_eV_per_atom": 4.01, "band_gap_eV": 5.44, "gap_is_direct": false, "least_direct_gap_eV": 5.48, "density_g_per_cm3": 3.21, "volume_Å3_per_atom": 18.28, "magnetic_order": "none", "dimensions_of_bonding": 3, "is_polar": false, "nearest_neighbours_Å": {"S–O": 1.45, "Zn–O": 1.95, "Zn–Cl": 2.19, "Rb–O": 2.91}, "neighbours": {"Rb": "5 O at 2.91 to 3.08 Å and 3 Cl (1 at 3.37, 1 at 3.39 and 1 at 3.41 Å)", "Zn": "3 O (1 at 1.95, 1 at 1.96 and 1 at 1.97 Å) and 1 Cl at 2.19 Å [ZnO₃Cl tetrahedron, angles 100 to 118°]", "S": "4 O (1 at 1.45, 2 at 1.49 and 1 at 1.50 Å)", "Cl": "1 Zn at 2.19 Å and 3 Rb (1 at 3.37, 1 at 3.39 and 1 at 3.41 Å)", "O1": "1 S at 1.45 Å and 2 Rb at 2.91 and 2.94 Å", "O2, O3 and O4": "1 S at 1.49 to 1.50 Å, 1 Zn at 1.95 to 1.97 Å (S–O–Zn 124 to 135°) and 1 Rb at 3.01 to 3.08 Å"}, "shortest_distances_of_other_pairs_Å": {"Rb–S": 3.71}, "lowest_mixture_of_other_formulas": [{"formula": "Rb2Zn2(SO4)3", "space_group": "P2_13", "share_of_atoms": 0.594, "formation_energy_eV_per_atom": -1.756, "structure_is_by_analogy": true}, {"formula": "Rb2ZnCl4", "space_group": "Pnma", "share_of_atoms": 0.219, "formation_energy_eV_per_atom": -1.941, "structure_is_from": "the Materials Project"}, {"formula": "ZnSO4", "space_group": "Pnma", "share_of_atoms": 0.188, "formation_energy_eV_per_atom": -1.566, "structure_is_from": "the Materials Project"}], "energy_above_that_mixture_meV_per_atom": -23}, "measured": ["Measured at an unlisted temperature: a = 7.261 Å, b = 9.615 Å, c = 8.309 Å and β = 95.54° (Bosson, Acta Crystallographica B 32, 2044, 1976; COD 2106892). The relaxed volume is 1.3% larger. In the measured cell, the relaxed fractional coordinates put every atom within 0.13 Å of its measured place.", "Measured: volume 18.04 Å³/atom (diffraction)."], "structure": {"cell": {"a": 7.265, "b": 9.65, "c": 8.388, "beta": 95.95}, "sites": [["Rb", "4e", 0.138, 0.0783, 0.3033], ["Zn", "4e", 0.4058, 0.696, 0.457], ["S", "4e", 0.3974, 0.0712, 0.7347], ["Cl", "4e", 0.1252, 0.6835, 0.5289], ["O", "4e", 0.2147, 0.0575, 0.6496], ["O", "4e", 0.3888, 0.1683, 0.8729], ["O", "4e", 0.4757, 0.5641, 0.2955], ["O", "4e", 0.465, 0.6234, 0.8712]], "relaxed_in": "r²SCAN", "before_relaxation": {"source": "a measured one from the Crystallography Open Database", "space_group": "P2_1/c", "cell": {"a": 7.261, "b": 9.615, "c": 8.309, "beta": 95.54}, "sites": [["Rb", "4e", 0.1379, 0.0823, 0.3002], ["Zn", "4e", 0.4049, 0.6977, 0.4566], ["S", "4e", 0.3929, 0.0695, 0.7334], ["Cl", "4e", 0.1242, 0.6844, 0.5316], ["O", "4e", 0.2088, 0.0627, 0.6488], ["O", "4e", 0.3897, 0.1599, 0.8768], ["O", "4e", 0.464, 0.5689, 0.2842], ["O", "4e", 0.468, 0.6226, 0.8705]]}}, "notes_on_the_results": {"notes": ["Through its 1 Cl and 3 O, Zn shares corners with 3 S. Through its 4 O, S shares corners with 3 Zn. That count leaves out Rb.", "The formation energy is relative to bcc Rb, hcp Zn, orthorhombic S₈, Cl₂ molecules and O₂ molecules.", "The relaxed crystal is itself among the listed phases, one from the Materials Project, and the Materials Project or the COD lists a sample in its space group.", "No moments survive from a start with parallel spins.", "The band gap is indirect, from the zone-boundary point k = (0.5, 0, 0) to Γ. The least direct gap lies at Γ. Here k is in the reciprocal axes of the conventional cell."]}, "run_times": {"relaxation_and_ground_state": ["The learned potential PET-MAD, first guess at the structure, which DFT may not use (32 atoms): 14 s on 4 vCPUs (AMD EPYC).", "r²SCAN single point, 2 runs (32 atoms): 12 s (16 k-points, spin-polarised) and 17 s (72 k-points) on 16 vCPUs (AMD EPYC).", "r²SCAN relaxation (32 atoms, 16 k-points, 5 steps): 15 s on 16 vCPUs (AMD EPYC).", "r²SCAN single point with band energies, 2 runs (32 atoms, 16 k-points): 30 s (bands at 36 k-points) and 43 s (bands at 69 k-points) on 16 vCPUs (Intel Xeon).", "Together these used 32 vCPU-minutes."]}}